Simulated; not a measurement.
{"formula": "Mg6PtAg", "space_group": "R-3m", "property": "orbital make-up of the electronic states", "method": {"name": "r²SCAN, with Löwdin's projections of the states", "program": "our DFT code", "known_error": "In our tests on 61 crystals, our DFT code and VASP agreed within 0.05 eV on a centre and 1 point on a share nine times in ten, but another choice of orbitals often changes a share by 10 to 60% of itself, and typically moves a centre by 0.1 eV, or by 0.3 for an early metal's d and 0.7 for a metal's p."}, "notes": ["Our DFT code projects the states on free atoms' orbitals, made orthogonal by Löwdin's method, and our own script averages over energy, so counts and shares are approximate.", "A shell's centre is the mean energy of the middle 80% of its filled states, over all its element's atoms, and its marks are the means around their 10% and 90% points. Its count includes its share of the bonds, so a formally empty shell has one too.", "Energies are from the Fermi level, and states are counted down to −12 eV. A shell may have gaps between its marks, so its centre is a mean and needn't be a level. Weight in a distant band can pull a mark far out, and the centre too.", "Densities of states are of both spins, and are converged to about 5%, except beside narrow peaks and in dips. Those at the Fermi level are averaged over about 0.1 eV, so beside a steep edge they take in its tail.", "These states are calculated without spin–orbit coupling, which would split Pt 5d."], "caution": "Some of these results are doubtful; see the notes after them.", "values": {"filled_shells": {"Pt 5d": {"electrons_per_atom": 9.5, "centre_eV": -3.3, "lower_mark_eV": -4.1, "upper_mark_eV": -2.2}, "Ag 4d": {"electrons_per_atom": 9.9, "centre_eV": -5.41, "lower_mark_eV": -5.7, "upper_mark_eV": -4.9}}, "states_at_the_fermi_level_per_eV_per_atom": 0.28, "mean_states_per_eV_per_atom_in_ranges_from_the_fermi_level": {"−1.5 to 0 eV": 0.34, "−0.3 to 0 eV": 0.31, "0 to 0.3 eV": 0.27, "0 to 1.5 eV": 0.26}, "shares_at_the_fermi_level_percent": {"Pt 5d": 6, "Ag 4d": 1, "the rest": 93}, "states_at_the_fermi_level_per_eV_per_atom_of_its_element": {"Pt 5d": 0.14, "Ag 4d": 0.021}}, "structure": {"cell": {"a": 4.696, "c": 23.092}, "sites": [["Mg", "6c", 0, 0, 0.1221], ["Mg", "6c", 0, 0, 0.2513], ["Mg", "6c", 0, 0, 0.3723], ["Pt", "3a", 0, 0, 0], ["Ag", "3b", 0, 0, 0.5]], "relaxed_in": "r²SCAN", "starting_structure": "a calculated one from the Alexandria database"}, "ground_state": {"method": "r²SCAN", "program": "our DFT code", "energy_above_hull_meV_per_atom": 70, "magnetic_order": "none"}, "notes_on_the_results": {"notes": ["Within 1.5 eV of the Fermi level the density of states, per eV and atom and averaged over about 0.1 eV, is highest (0.41) at −1.25 eV. Within 1.5 eV of the Fermi level it is lowest (0.22) at +0.80 eV.", "The rest of the states lies in shells that aren't named, such as most elements' outer s, or in no orbital, as between the atoms. At the Fermi level it is so large that the named shells are a poor description. Most metals' empty p shells aren't projected on, so their neighbours' counts and shares take in part of that weight."]}, "run_times": {"this_property": ["Our DFT code, r²SCAN single point with density of states (8 atoms, 9×9×9 k-mesh, 16×16×16 k-mesh for the density of states): 14 s on 16 vCPUs (AMD EPYC)."]}}